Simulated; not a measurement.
{"formula": "CaNiPdAl5", "space_group": "Imm2", "property": "electric field gradients and quadrupole couplings", "method": {"name": "r²SCAN", "program": "our DFT code", "known_error": "In our tests on 74 crystals, 83 quadrupole couplings of various elements lay typically 10% from the measured ones, and within 25% four times in five, though small ones can be far off."}, "notes": ["The gradients are for atoms at rest. Vzz is the tensor's principal value of largest size. A coupling is the size of eQVzz/h, for the isotope's tabulated quadrupole moment Q (Stone, IAEA, INDC(NDS)-0833, 2021). A site's number counts its element's sites in the structure's order.", "The gradient at Pd is what is left of large parts that cancel. In our repeats of gradients over 0.3 × 10²¹ V/m² that passed our other checks, our DFT code's and VASP's sizes differed by over a quarter at 3 of 36 sites of Pd and 12 of 55 of Pt.", "The gradient at Ni is less sure than the known error says. In our repeats of gradients over 0.3 × 10²¹ V/m² that passed our other checks, our DFT code's and VASP's sizes differed by over a quarter at 17 of 48 sites of Ni and 12 of 44 of Ir, against 4% of all others."], "caution": "Some of these results are doubtful; see the notes after them.", "values": {"sites": {"Ca": {"Vzz_1e21_V_per_m2": 2.99, "asymmetry": 0.16, "isotope": "43Ca", "quadrupole_coupling_size_MHz": 2.95, "highest_NQR_line_MHz": 0.63}, "Ni": {"Vzz_1e21_V_per_m2": 1.24, "asymmetry": 0.03, "isotope": "61Ni", "quadrupole_coupling_size_MHz": 4.86, "highest_NQR_line_MHz": 2.43}, "Pd": {"Vzz_1e21_V_per_m2": -1.31, "asymmetry": 0.91, "isotope": "105Pd", "quadrupole_coupling_size_MHz": 20.9, "highest_NQR_line_MHz": 5.62}, "Al1": {"Vzz_1e21_V_per_m2": -4.51, "asymmetry": 0.26, "Vzz_axis": "along c (along its bonds to Ni and Pd)", "isotope": "27Al", "quadrupole_coupling_size_MHz": 16.0, "highest_NQR_line_MHz": 4.73}, "Al2": {"Vzz_1e21_V_per_m2": 1.83, "asymmetry": 0.72, "Vzz_axis": "along c", "isotope": "27Al", "quadrupole_coupling_size_MHz": 6.47, "highest_NQR_line_MHz": 1.79}, "Al3": {"Vzz_1e21_V_per_m2": -1.7, "asymmetry": 0.63, "Vzz_axis": "at 18° to its shortest bond (to Ni)", "isotope": "27Al", "quadrupole_coupling_size_MHz": 6.03, "highest_NQR_line_MHz": 1.7}}}, "structure": {"cell": {"a": 3.97, "b": 7.242, "c": 9.694}, "sites": [["Ca", "2a", 0, 0, 0], ["Ni", "2b", 0, 0.5, 0.2444], ["Pd", "2b", 0, 0.5, 0.7621], ["Al", "2b", 0, 0.5, 0.0098], ["Al", "4d", 0, 0.1819, 0.6625], ["Al", "4d", 0, 0.1976, 0.3498]], "relaxed_in": "r²SCAN", "starting_structure": "a calculated one from the Open Quantum Materials Database"}, "ground_state": {"method": "r²SCAN", "program": "our DFT code", "energy_above_hull_meV_per_atom": 47, "magnetic_order": "none"}, "notes_on_the_results": {"notes": ["By Löwdin's projections, Al1's p orbital along the axis of Vzz holds 0.87 electrons, and the two across it 0.67 each on average; Al2's p orbital along the axis of Vzz holds 0.73 electrons, and the two across it 0.79 each on average; Al3's p orbital along the axis of Vzz holds 0.80 electrons, and the two across it 0.73 each on average. These counts move charge from anions to cations, so they compare only between sites with like neighbours, and to about 0.03 electron. In our tests an imbalance of under 0.2 electron followed the gradient poorly.", "At Ca, Ni and Pd, a coarser mesh of k-points may change the gradient by up to a quarter, or by 0.04 × 10²¹ V/m² where it is small.", "Where the asymmetry is near 1, Vzz's sign and axis say little."]}, "run_times": {"this_property": ["Our DFT code, r²SCAN single point with electric field gradients, 2 runs (8 atoms): 13 s (1,536 k-points) and 27 s (3,600 k-points) on 16 vCPUs (AMD EPYC).", "Our DFT code, r²SCAN single point (8 atoms, 640 k-points): 29 s on 4 vCPUs (AMD EPYC).", "Together these used 13 vCPU-minutes."]}}